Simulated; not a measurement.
{"formula": "SbSeI", "space_group": "Pnma", "property": "the optical frequencies, with the atoms that move in each", "method": {"name": "lattice dynamics at Γ, starting from the crystal as relaxed in HSE06+D3", "program": "our DFT code", "run_in": "HSE06+D3", "as_run": ["Our DFT code calculated the vibrations at Γ by perturbation theory in HSE06+D3, for the relaxed crystal. The force constants come from a coarser k-mesh than usual, and are corrected by the change that r²SCAN shows between the two."], "in_general": "The harmonic frequencies at the zone centre of the primitive cell are calculated in the ground state's own method and magnetic order, for a metal or an insulator. They leave out the longitudinal shift, anharmonicity and the rest of the zone, so they can't show that a crystal is stable. Against 15 or more crystals' measurements, r²SCAN's and HSE06's highest frequency was typically 2 or 3% off, more if soft. Our DFT code gives the force constants, or VASP the forces on displaced atoms, from which our own scripts take them. The scripts impose the crystal's symmetry and the acoustic sum rule, and find the modes."}, "notes": ["Our DFT code calculated the vibrations at Γ by perturbation theory in HSE06+D3, for the relaxed crystal. The force constants come from a coarser k-mesh than usual, and are corrected by the change that r²SCAN shows between the two."], "values": {"lowest_optical_vibration_at_Γ_in_cm⁻¹": 30, "highest_vibration_at_Γ_without_the_longitudinal_shift_in_cm⁻¹": 224}, "structure": {"cell": {"a": 8.507, "b": 4.065, "c": 10.234}, "sites": [["Sb", "4c", 0.125, 0.25, 0.1289], ["Se", "4c", 0.3331, 0.25, 0.4494], ["I", "4c", 0.0145, 0.25, 0.672]], "relaxed_in": "HSE06+D3", "starting_structure": "a measured one from the Crystallography Open Database"}, "notes_on_the_results": {"notes": ["Optical vibrations at Γ in cm⁻¹, each with the element that has the largest share of its kinetic energy: 30 (73% Sb), 37 (49% I), 46 (55% I), 48 (53% Sb), 48 (94% Sb), 52 (51% Sb), 54 (62% I), 55 (90% Sb), 61 (84% I), 67 (71% I), 69 (86% I), 71 (69% I), 79 (96% I), 81 (55% I), 82 (94% I), 103 (51% I), 103 (44% Sb), 110 (57% I), 112 (51% Sb), 119 (36% Sb), 131 (39% Se), 137 (76% Se), 138 (79% Se), 148 (96% Se), 150 (94% Se), 182 (66% Se), 187 (65% Se), 193 (59% Se), 195 (50% Se), 218 (71% Se), 223 (71% Se), 223 (58% Se), 224 (62% Se). In a polar crystal these are the transverse frequencies.", "Each element's frequency in cm⁻¹, if one of its atoms moved in every primitive cell, all in step, with the other atoms held, as a root mean square over sites and directions: Sb 119, Se 160 and I 79. The root mean square of all the frequencies at Γ, with the three acoustic ones as zero, is 124 cm⁻¹."]}, "run_times": {"this_calculation": ["Our DFT code, HSE06+D3 DFPT Γ-point phonons with their ground state (12 atoms, 12 k-points): 11 min on 16 vCPUs (AMD EPYC).", "Our DFT code, r²SCAN DFPT Γ-point phonons with their ground state, 2 runs (12 atoms): 65 s (12 k-points) and 2.2 min (40 k-points) on 16 vCPUs (AMD EPYC).", "Together these used 3.8 vCPU-hours."]}}